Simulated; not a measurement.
{"formula": "Co2IrSi", "space_group": "F-43m", "property": "orbital make-up of the electronic states", "method": {"name": "r²SCAN, with Löwdin's projections of the states", "program": "our DFT code", "known_error": "In our tests on 61 crystals, our DFT code and VASP agreed within 0.05 eV on a centre and 1 point on a share nine times in ten, but another choice of orbitals often changes a share by 10 to 60% of itself, and typically moves a centre by 0.1 eV, or by 0.3 for an early metal's d and 0.7 for a metal's p."}, "notes": ["Our DFT code projects the states on free atoms' orbitals, made orthogonal by Löwdin's method, and our own script averages over energy, so counts and shares are approximate.", "A shell's centre is the mean energy of the middle 80% of its filled states, over all its element's atoms, and its marks are the means around their 10% and 90% points. Its count includes its share of the bonds, so a formally empty shell has one too.", "Energies are from the Fermi level, and states are counted down to −12 eV, or −17 for Si 3p. A shell may have gaps between its marks, so its centre is a mean and needn't be a level. Weight in a distant band can pull a mark far out, and the centre too.", "Densities of states are of both spins, and are converged to about 5%, except beside narrow peaks and in dips. Those at the Fermi level are averaged over about 0.1 eV, so beside a steep edge they take in its tail.", "The rest of the states lies in shells that aren't named, such as most elements' outer s, or in no orbital, as between the atoms. Most metals' empty p shells aren't projected on, so their neighbours' counts and shares take in part of that weight.", "These states are calculated without spin–orbit coupling, which would split Ir 5d.", "The remaining notes are on the crystal's structure and ground state.", "r²SCAN puts the magnetic metals Cr, Fe and Co too low in energy beside many of their compounds, so one that has been made can seem unstable, most of all where that element is among its competing phases.", "r²SCAN can give a metal moments that are too large, or that the real one lacks, and can choose the wrong order."], "caution": "The crystal's structure or ground state is in some doubt; see the notes after the results.", "structure": {"cell": {"a": 5.752}, "sites": [["Co", "4a", 0, 0, 0], ["Co", "4c", 0.25, 0.25, 0.25], ["Ir", "4b", 0.5, 0.5, 0.5], ["Si", "4d", 0.75, 0.75, 0.75]], "relaxed_in": "r²SCAN", "starting_structure": "a calculated one from the Alexandria database"}, "values": {"filled_shells": {"Co 3d": {"electrons_per_atom": 7.8, "centre_eV": -2.44, "lower_mark_eV": -5.0, "upper_mark_eV": -0.7}, "Ir 5d": {"electrons_per_atom": 8.1, "centre_eV": -4.0, "lower_mark_eV": -6.6, "upper_mark_eV": -1.3}, "Si 3p": {"electrons_per_atom": 3.0, "centre_eV": -5.35, "lower_mark_eV": -7.6, "upper_mark_eV": -1.8}}, "states_at_the_fermi_level_per_eV_per_atom": 0.56, "mean_states_per_eV_per_atom_in_ranges_from_the_fermi_level": {"−1.5 to 0 eV": 0.96, "−0.3 to 0 eV": 0.69, "0 to 0.3 eV": 0.29, "0 to 1.5 eV": 0.64}, "shares_at_the_fermi_level_percent": {"Co 3d": 67, "Ir 5d": 18, "Si 3p": 7, "the rest": 8}, "states_at_the_fermi_level_per_eV_per_atom_of_its_element": {"Co 3d": 0.75, "Ir 5d": 0.4, "Si 3p": 0.16}}, "ground_state": {"method": "r²SCAN", "program": "our DFT code", "energy_above_hull_meV_per_atom": 76, "magnetic_order": "ferromagnetic"}, "notes_on_the_results": {"notes": ["Within 1.5 eV of the Fermi level the density of states, per eV and atom and averaged over about 0.1 eV, is highest (1.95) at the lower end of that range. Within 1.5 eV of the Fermi level it is lowest (0.18) at +0.40 eV.", "The remaining notes are on the crystal's structure and ground state.", "The crystal's relaxation moved far from the starting structure.", "The crystal's relaxation began in space group I-4m2 with 4 atoms in the primitive cell, and ended within 0.03 Å of the higher symmetry of space group F-43m."]}, "run_times": {"this_property": ["Our DFT code, r²SCAN single point with density of states (4 atoms, 12×12×12 k-mesh, 23×23×23 k-mesh for the density of states, spin-polarised): 45 s on 16 vCPUs (AMD EPYC)."]}}